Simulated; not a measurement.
{"formula": "Mg3Sb2", "space_group": "P-3m1", "property": "Seebeck coefficient against doping and temperature", "of": {"carriers": "electrons"}, "method": {"name": "Boltzmann equation at a constant relaxation time, on HSE06's bands with spin–orbit coupling, as our own script fitted them to its levels and r²SCAN's", "program": "The DFT code and BoltzTraP2 26.3.1", "known_error": "In our tests on 16 doped crystals with gaps under 1 eV in r²SCAN, it missed 66 measured coefficients by 20 μV/K in the median, and nine in ten by under 70."}, "notes": ["BoltzTraP2 interpolated the bands from 357 k-points that symmetry leaves distinct, and misses further points near the edges by about 1 meV.", "Each mass is that of one parabolic band with as many electrons and the same conductivity or Seebeck coefficient. Those are of the electrons alone, and count the undoped crystal's own among them.", "The values without an axis are for grains of all orientations side by side.", "While one sign of carrier conducts, the coefficient depends on how the relaxation time changes with energy, and not on its length. The second set of values has scattering in proportion to the density of states, which in doped crystals missed measurements by more, nearly always falling short, and sometimes had the wrong sign.", "The highest power factor is sought among the dopings of 10¹⁷ to 10²¹ per cm³ that give the coefficient the carriers' own sign, and leave the Fermi level within 0.5 eV of the gap.", "Doping only moves the Fermi level in the static crystal's bands, which is crude at 10²¹ per cm³. Phonon drag and polarons are left out, and whether the crystal can be so doped or so heated isn't calculated.", "The remaining notes are on the crystal's structure and ground state.", "A real form can lie above another if it is made at high pressure or temperature. DFT can also misrank two forms, as r²SCAN puts rutile above anatase, and hcp Co above bcc.", "Without spin–orbit coupling, a narrow gap in r²SCAN+rVV10 of a compound of Sb, Te, Hg or Tl can be too wide as well as too narrow.", "With spin–orbit coupling a gap in r²SCAN+rVV10 is usually too narrow, so it needn't be nearer the real one than the gap without."], "caution": "Some of these results are doubtful; see the notes after them.", "values": {"net_doping_per_cm3": [1e+18, 1e+19, 1e+20, 1e+21], "seebeck_coefficient_microvolt_per_K": {"300 K": [-467, -275, -115, -38], "600 K": [-501, -378, -196, -70], "900 K": [-224, -386, -250, -96]}, "seebeck_coefficient_with_scattering_by_density_of_states_microvolt_per_K": {"300 K": [-398, -209, -69, -23], "600 K": [-333, -303, -130, -39], "900 K": [24, -245, -178, -56]}, "seebeck_coefficient_by_axis_microvolt_per_K": {"a": {"300 K": [-468, -276, -117, -42], "600 K": [-548, -384, -202, -76], "900 K": [-376, -421, -259, -102]}, "c": {"300 K": [-465, -273, -112, -25], "600 K": [-415, -366, -183, -51], "900 K": [-26, -314, -230, -76]}}, "conductivity_over_relaxation_time_1e18_per_ohm_m_s": {"300 K": [0.14, 1.4, 13, 98], "600 K": [0.14, 1.2, 12, 96], "900 K": [0.61, 1.3, 11, 92]}, "conductivity_over_relaxation_time_by_axis_1e18_per_ohm_m_s": {"a": {"300 K": [0.14, 1.3, 13, 110], "600 K": [0.14, 1.2, 12, 110], "900 K": [0.51, 1.3, 12, 100]}, "c": {"300 K": [0.14, 1.4, 13, 74], "600 K": [0.15, 1.2, 11, 71], "900 K": [0.8, 1.3, 9.9, 67]}}, "undoped_seebeck_coefficient_microvolt_per_K": {"300 K": -176, "600 K": -170, "900 K": -168}, "undoped_seebeck_coefficient_with_scattering_by_density_of_states_microvolt_per_K": {"300 K": 318, "600 K": 134, "900 K": 71}, "undoped_seebeck_coefficient_by_axis_microvolt_per_K": {"a": {"300 K": -669, "600 K": -431, "900 K": -343}, "c": {"300 K": 241, "600 K": 85, "900 K": 33}}, "undoped_conductivity_over_relaxation_time_1e18_per_ohm_m_s": {"300 K": 0.00021, "600 K": 0.066, "900 K": 0.58}, "undoped_conductivity_over_relaxation_time_by_axis_1e18_per_ohm_m_s": {"a": {"300 K": 0.00015, "600 K": 0.049, "900 K": 0.46}, "c": {"300 K": 0.00034, "600 K": 0.1, "900 K": 0.81}}, "undoped_carriers_of_each_sign_per_cm3": {"300 K": 860000000000000.0, "600 K": 3.1e+17, "900 K": 3.1e+18}, "fermi_level_above_the_conduction_band_bottom_eV": {"300 K": [-0.07, -0.01, 0.08, 0.32], "600 K": [-0.21, -0.09, 0.05, 0.31], "900 K": [-0.27, -0.19, 0.0, 0.29]}, "conductivity_mass_in_electron_masses": {"300 K": [0.21, 0.21, 0.22, 0.29], "600 K": [0.23, 0.23, 0.24, 0.29], "900 K": [0.25, 0.25, 0.26, 0.31]}, "seebeck_mass_in_electron_masses": {"300 K": [0.82, 0.83, 0.92, 1.3], "600 K": [0.94, 0.95, 1.0, 1.2], "900 K": [1.0, 1.0, 1.1, 1.1]}, "highest_power_factor_over_relaxation_time_1e10_W_per_m_K2_s": {"300 K": 17, "600 K": 54, "900 K": 95}, "doping_at_that_power_factor_per_cm3": {"300 K": 1e+20, "600 K": 4e+20, "900 K": 5e+20}, "seebeck_coefficient_at_that_power_factor_microvolt_per_K": {"300 K": -118, "600 K": -110, "900 K": -140}, "gap_of_these_bands_eV": 0.48}, "structure": {"cell": {"a": 4.554, "c": 7.216}, "sites": [["Mg", "1a", 0, 0, 0], ["Mg", "2d", "1/3", "2/3", 0.3666], ["Sb", "2d", "1/3", "2/3", 0.7721]], "relaxed_in": "r²SCAN+rVV10", "starting_structure": "a measured one from the Crystallography Open Database"}, "ground_state": {"method": "r²SCAN+rVV10", "program": "dft", "energy_above_hull_meV_per_atom": 7, "magnetic_order": "none"}, "notes_on_the_results": {"notes": ["The bands are r²SCAN's, corrected by a fit to HSE06's own levels at 44 k-points. Near the edges the fit misses a point that is left out of it by about 2 meV, on average.", "The bands have a gap of 0.48 eV, against a gap of 0.48 eV in r²SCAN with spin–orbit coupling.", "Within 0.3 eV of their bottom, the conduction bands have minima at a point near k = (0.43, 0, 0.33) (6 valleys) and at K (2 valleys, 0.05 eV higher). Here k is in the reciprocal axes of the conventional cell. Valleys with a barrier of under 15 meV between them count as one.", "The undoped crystal's own electrons and holes change the coefficient by 10 μV/K or more up to 10¹⁸ per cm³ at 600 K and up to 10¹⁹ at 900 K, and the second set's often at heavier doping and lower temperature too. Those values hang on the gap, and on giving electrons and holes the same relaxation time.", "The undoped values hang on the gap, and the coefficient above all on the assumption that electrons and holes have the same relaxation time. At 300, 600 and 900 K the two sets disagree even in its sign, so the bands alone don't settle it. At 300 K they hold only for a perfect crystal, since a real one's defects can outnumber so few carriers.", "The remaining notes are on the crystal's structure and ground state.", "The crystal lies 7 meV per atom above another structure of this formula, one from the Materials Project in space group Ia-3."]}, "run_times": {"this_property": ["r²SCAN single point, 2 runs (5 atoms): 3 s (100 k-points) and 4 s (320 k-points) on 4 vCPUs (AMD EPYC).", "r²SCAN single point with band energies, 3 runs (5 atoms, 240 k-points): from 4 s (bands at 12 k-points) to 7 s (bands at 118 k-points) on 4 vCPUs (AMD EPYC), summing to 17 s.", "r²SCAN+SOC single point with band energies, 4 runs (5 atoms, 196 k-points): from 6 s (bands at 40 k-points) to 16 s (bands at 145 k-points) on 16 vCPUs, summing to 40 s.", "r²SCAN+SOC single point with band energies, 2 runs (5 atoms, 196 k-points): 9 s (bands at 12 k-points) and 25 s (bands at 21 k-points) on 4 vCPUs (Intel Xeon).", "Gaussian-process model of a hybrid's correction to the bands, 3 runs: 2 to 4 s each on 4 vCPUs (AMD EPYC), summing to 8 s.", "HSE06+SOC single point with band energies, 2 runs (5 atoms, 75 k-points, light settings): 46 s (bands at 18 k-points) and 52 s (bands at 14 k-points) on 16 vCPUs (AMD EPYC).", "BoltzTraP2, band interpolation and Boltzmann transport (5 atoms, 6 bands, 357 irreducible k-points): 28 s on 4 vCPUs (AMD EPYC).", "BoltzTraP2, band interpolation and search for valleys (5 atoms, 6 bands, 357 irreducible k-points): 23 s on 4 vCPUs (AMD EPYC).", "Together these used 45 vCPU-minutes."]}}